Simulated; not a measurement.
{"formula": "Co2PdPtGe2", "space_group": "P4mm", "property": "orbital make-up of the electronic states", "method": {"name": "r²SCAN, with Löwdin's projections of the states", "program": "our DFT code", "known_error": "In our tests on 61 crystals, our DFT code and VASP agreed within 0.05 eV on a centre and 1 point on a share nine times in ten, but another choice of orbitals often changes a share by 10 to 60% of itself, and typically moves a centre by 0.1 eV, or by 0.3 for an early metal's d and 0.7 for a metal's p."}, "notes": ["Our DFT code projects the states on free atoms' orbitals, made orthogonal by Löwdin's method, and our own script averages over energy, so counts and shares are approximate.", "A shell's centre is the mean energy of the middle 80% of its filled states, over all its element's atoms, and its marks are the means around their 10% and 90% points. Its count includes its share of the bonds, so a formally empty shell has one too.", "Energies are from the Fermi level, and states are counted down to −12 eV, or −17 for Ge 4s and Ge 4p. A shell may have gaps between its marks, so its centre is a mean and needn't be a level. Weight in a distant band can pull a mark far out, and the centre too.", "Densities of states are of both spins, and are converged to about 5%, except beside narrow peaks and in dips. Those at the Fermi level are averaged over about 0.1 eV, so beside a steep edge they take in its tail.", "The rest of the states lies in shells that aren't named, such as most elements' outer s, or in no orbital, as between the atoms. Most metals' empty p shells aren't projected on, so their neighbours' counts and shares take in part of that weight.", "These states are calculated without spin–orbit coupling, which would split Pt 5d.", "The remaining notes are on the crystal's structure and ground state.", "r²SCAN puts the magnetic metals Cr, Fe and Co too low in energy beside many of their compounds, so one that has been made can seem unstable, most of all where that element is among its competing phases.", "r²SCAN can give a metal moments that are too large, or that the real one lacks, and can choose the wrong order."], "caution": "The crystal's structure or ground state is in some doubt; see the notes after the results.", "structure": {"cell": {"a": 3.634, "c": 6.233}, "sites": [["Co", "2c", 0.5, 0, 0], ["Pd", "1a", 0, 0, 0.3578], ["Pt", "1b", 0.5, 0.5, 0.6455], ["Ge", "1a", 0, 0, 0.7499], ["Ge", "1b", 0.5, 0.5, 0.2489]], "relaxed_in": "r²SCAN", "starting_structure": "a calculated one from the Open Quantum Materials Database"}, "values": {"filled_shells": {"Co 3d": {"electrons_per_atom": 7.9, "centre_eV": -2.21, "lower_mark_eV": -4.5, "upper_mark_eV": -0.6}, "Pd 4d": {"electrons_per_atom": 9.3, "centre_eV": -3.58, "lower_mark_eV": -5.5, "upper_mark_eV": -1.8}, "Pt 5d": {"electrons_per_atom": 9.0, "centre_eV": -3.79, "lower_mark_eV": -5.9, "upper_mark_eV": -1.7}, "Ge 4s": {"electrons_per_atom": 1.4, "centre_eV": -9.93, "lower_mark_eV": -11.5, "upper_mark_eV": -3.7}, "Ge 4p": {"electrons_per_atom": 2.9, "centre_eV": -4.65, "lower_mark_eV": -6.9, "upper_mark_eV": -1.4}}, "states_at_the_fermi_level_per_eV_per_atom": 0.27, "mean_states_per_eV_per_atom_in_ranges_from_the_fermi_level": {"−1.5 to 0 eV": 0.79, "−0.3 to 0 eV": 0.35, "0 to 0.3 eV": 0.49, "0 to 1.5 eV": 0.5}, "shares_at_the_fermi_level_percent": {"Co 3d": 54, "Ge 4p": 13, "Pd 4d": 11, "Pt 5d": 9, "Ge 4s": 6, "the rest": 7}, "states_at_the_fermi_level_per_eV_per_atom_of_its_element": {"Co 3d": 0.43, "Pd 4d": 0.17, "Pt 5d": 0.15, "Ge 4s": 0.05, "Ge 4p": 0.1}}, "ground_state": {"method": "r²SCAN", "program": "our DFT code", "energy_above_hull_meV_per_atom": 115, "magnetic_order": "antiferromagnetic"}, "notes_on_the_results": {"notes": ["Within 1.5 eV of the Fermi level the density of states, per eV and atom and averaged over about 0.1 eV, is highest (1.27) at the lower end of that range. Within 1.5 eV of the Fermi level it is lowest (0.25) at −0.05 eV.", "The remaining notes are on the crystal's structure and ground state.", "In its magnetic order, a distortion strains the crystal by up to 1.4% and shifts atoms by up to 0.06 Å, which is averaged out in the structure that is given."]}, "run_times": {"this_property": ["Our DFT code, r²SCAN single point with density of states (24 atoms, 175 k-points, 1,053-point k-mesh for the density of states, spin-polarised): 5.7 min on 16 vCPUs (AMD EPYC)."]}}